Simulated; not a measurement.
{"step": "SiH3Cl* → SiH3* + Cl*", "covered_by": "PF3*, 7 in the cell, or 4.4 a nm²", "face": "MnP-type RhSi(011)", "about": "Part of a network of reactions for the thermal atomic layer deposition of RhSi on itself. The slab was cut from the crystal at rev-vdW-DF2's lattice (a = 5.570, b = 3.107, c = 6.393 Å), and is 7.0 Å thick, with its lowest 50% of atoms held and Si outermost. In rev-vdW-DF2 it had the lowest surface energy of 38 endings of 9 low-index faces that aren't polar, each in its smallest cell, at chemical potentials midway between those of the film's equilibria with its two neighbouring solids. In rev-vdW-DF2's tests of this slab with Cl, CO and an adatom, a finer k-mesh than the energies' moved an energy of adsorption by up to 0.02 eV (1.2%), and more held layers by 0.05 eV (3.8%), where the percentages are of those energies' mean size. The film is taken to be this form of the crystal, though it may grow in another, or be amorphous.", "method": "Plane-wave PAW DFT in our DFT code. rev-vdW-DF2 made the structures and vibrations, from starts that learned potentials proposed, and r²SCAN+rVV10, optB88-vdW and RPBE are single points on those structures. optB88-vdW is close kin to rev-vdW-DF2, so their agreement shows little. RPBE has no dispersion, so it binds large fragments too weakly, to the slab and to each other. A star marks what is adsorbed. Energies are electronic, with no zero-point energy unless they say so. PET-MAD ran with D3 dispersion. The slab is Rh48Si48, with its lowest 48 atoms held, in a cell of 1.58 nm² by 25 Å, with a dipole correction. Its k-mesh is 2×2 shifted for structures and 2×2 shifted for energies, which are extrapolated from a Gaussian smearing of 0.2 eV. Each energy had a search for lower electronic states. rev-vdW-DF2's also tested for a magnet, and the other methods have spin only where it found one. In a bond or a structure the slab's atoms are marked (s) and the layer's (l), and z is from the slab's highest atom under the layer alone. Atoms count as bonded within 1.22 times the sum of their covalent radii plus 0.1 Å, and hollows of different stacking aren't told apart. Wavenumbers are with the slab held still, so by the reduced mass the stretch of a bond to one of its atoms is too low, by up to about half where that atom is much the lighter. The layer is held still too, so the stretch of a heavy atom's bond to one of its light atoms can be several times too low. The layer's copies are spectators, and whatever the equation names is added to them. Every structure has that same count, which stay whole on the slab but are arranged anew, and its energy is taken against the layer alone, as its own search arranged it, which needn't be the lowest way. What is added can squeeze the spectators into the rest of a small cell, which can cost more than on a wide face at this coverage. Only a metal atom that is added, bare or in a complex, may bond to spectators, and not if one of its ligands is their like. Any other bond to one counts as another species, and so as another step. Whether such a layer would form, or last at a process's temperature, isn't tested here. Each reactant and product is at its lowest found, in a cell of its own with the whole layer. But SiH3Cl* was sought by landing the free molecule, so a lower form may lie behind a barrier. A path may pass through such a form, and the values still count from the given one.", "the_layer_alone_in_rev-vdW-DF2": {"copies_by_their_bonds": {"P to 1 Rh": 7}}, "search": "The learned potential PET-MAD began 18 scans and 40 guesses with the bonds half made, tried tops in 112 further arrangements of the spectators, and refined the lowest. DFT tried 1 of its lowest paths, and a lower one may exist. Moves between sites, of the spectators too, are taken to be faster than the step.", "known_errors": ["Against 15 barriers of small molecules on Ru, Rh, Ir and NiAl, derived from measurements (three are those of functionals that match molecular beams, one of them RPBE), the mean absolute error was 0.41 eV (46% of the mean size) in rev-vdW-DF2, 0.50 (55%) in r²SCAN+rVV10, 0.35 (39%) in optB88-vdW and 0.16 (18%) in RPBE. On average rev-vdW-DF2 put the 7 from the gas 0.56 eV (77%) too low, the 5 splittings on the surface 0.29 eV (31%) too low and the 3 recombinations 0.28 eV (22%) too high. In rev-vdW-DF2, 29 differences between them of over 0.2 eV (0.87 on average) were 58% off, and 86% had the right sign. So rev-vdW-DF2 missed our pass mark (0.2 eV and 25%, with differences under 50% off and 85% right in sign). RPBE met it. Trends between faces are barely tested. No measured case had a halogen, a precursor or a large ligand, or was on Mo or a silicide.", "That check is of clean faces. Among spectators only two values were checked, water's binding among O on Ru and CO's barrier to burning among O on Rh (with 0.44 of a layer, against the measured 0.5), and the mean absolute error was 0.18 eV (20% of the mean size) in rev-vdW-DF2, 0.33 (37%) in r²SCAN+rVV10, 0.18 (21%) in optB88-vdW and 0.27 (30%) in RPBE. These are too few for a pass.", "A lower arrangement may exist. A fragment that is no step's reactant has seldom had such a start.", "Of 161 random states and tops on covered faces, a search twice as long from another seed found one lower by over 0.1 eV for 29 (18%), by 1.12 eV at most, and only a higher one for 25. It found one for 1 of the 2 that had none.", "In 14 random cases with no spin in the narrower cells, VASP's r²SCAN+rVV10 gave the saddles' heights over their two ends within 0.008 eV of this program's on average (1.0% of their mean size), and 0.04 eV at worst."], "outcome": "The top is a saddle that was converged on DFT's forces, with a negative curvature along its mode. DFT relaxations from its two sides gave the structures before and after it. Those could stop at 0.05 eV/Å, so either may be a shelf and no true minimum.", "top_above_the_reactants_eV": {"covered": {"rev-vdW-DF2": 1.36, "r²SCAN+rVV10": 1.33, "optB88-vdW": 1.41, "RPBE": 2.21, "range": "0.88 eV, 56% of their mean size (0.08 eV without RPBE)"}, "clean": {"rev-vdW-DF2": 0.0, "r²SCAN+rVV10": 0.01, "optB88-vdW": 0.01, "RPBE": 0.04}}, "top_above_the_free_molecule_eV": {"covered": {"rev-vdW-DF2": 1.07, "r²SCAN+rVV10": 1.0, "optB88-vdW": 0.99, "RPBE": 2.51, "range": "1.52 eV, 109% of their mean size (0.08 eV without RPBE)", "signs": "agree"}, "clean": {"rev-vdW-DF2": -0.61, "r²SCAN+rVV10": -0.68, "optB88-vdW": -0.54, "RPBE": 0.12}}, "top_above_the_products_eV": {"covered": {"rev-vdW-DF2": 1.79, "r²SCAN+rVV10": 2.02, "optB88-vdW": 1.71, "RPBE": 1.85, "range": "0.31 eV, 17% of their mean size (0.31 eV without RPBE)"}, "clean": {"rev-vdW-DF2": 1.13, "r²SCAN+rVV10": 1.25, "optB88-vdW": 1.13, "RPBE": 1.12}}, "reaction_energy_eV": {"covered": {"rev-vdW-DF2": -0.43, "r²SCAN+rVV10": -0.69, "optB88-vdW": -0.3, "RPBE": 0.36, "range": "1.05 eV, 236% of their mean size (0.39 eV without RPBE)", "signs": "differ, but only by RPBE's"}, "clean": {"rev-vdW-DF2": -1.13, "r²SCAN+rVV10": -1.23, "optB88-vdW": -1.12, "RPBE": -1.08}}, "rise_of_the_top_from_the_clean_face_eV": {"rev-vdW-DF2": 1.68, "r²SCAN+rVV10": 1.68, "optB88-vdW": 1.53, "RPBE": 2.39, "range": "0.86 eV, 47% of their mean size (0.15 eV without RPBE)", "signs": "agree"}, "rates": {"about": "By transition-state theory, at kT/h over the highest in free energy of the top and the two sides, with no tunnelling, diffusion or count of equivalent paths. Where two fragments meet, a constant is per site, and is to be multiplied by both coverages. The adsorbate's atoms vibrate harmonically on a rigid slab, with imaginary modes and those under 50 cm⁻¹ raised to that, which understates the entropy of what is loosely bound. They leave out the layer's own vibrations and the entropy of its arrangements.", "°C": [200, 300, 400], "forward": {"rev-vdW-DF2_zero_point_change_to_the_top_eV": -0.01, "rev-vdW-DF2_prefactor_over_the_top_at_300_°C_per_s": "8.1e+10", "log10_rate_constant_per_s": {"rev-vdW-DF2": [-3.5, -1.0, 0.8], "r²SCAN+rVV10": [-3.2, -0.7, 1.0], "optB88-vdW": [-4.0, -1.4, 0.4], "RPBE": [-12.5, -8.4, -5.6], "range": [9.3, 7.7, 6.6], "range_without_RPBE": [0.8, 0.7, 0.6]}}, "backward": {"rev-vdW-DF2_zero_point_change_to_the_top_eV": 0.0, "rev-vdW-DF2_prefactor_over_the_top_at_300_°C_per_s": "1.0e+13", "log10_rate_constant_per_s": {"rev-vdW-DF2": [-6.1, -2.7, -0.3], "r²SCAN+rVV10": [-8.6, -4.8, -2.1], "optB88-vdW": [-5.2, -2.0, 0.3], "RPBE": [-6.7, -3.2, -0.8], "range": [3.4, 2.8, 2.4], "range_without_RPBE": [3.4, 2.8, 2.4]}}, "from_the_gas": {"about": "Of an ideal gas that is trapped at every collision, and then either leaves or takes this step, on 15 sites a nm². It assumes a free way to where the path begins, which may be a ready hole in the layer, so the real chance may be orders of magnitude lower.", "collisions_per_site_and_s_at_10_Pa": [9900.0, 9000.0, 8300.0], "log10_chance_per_collision_if_the_way_in_is_free": {"rev-vdW-DF2": [-16.1, -13.9, -12.4], "r²SCAN+rVV10": [-15.3, -13.3, -11.8], "optB88-vdW": [-15.2, -13.2, -11.7], "RPBE": [-31.4, -26.6, -23.1], "range": [16.2, 13.4, 11.4], "range_without_RPBE": [0.9, 0.7, 0.7]}}}, "in_rev-vdW-DF2": {"apart": {"SiH3Cl*": "it lies clear of the slab", "Cl*": "Cl to 1 Si", "SiH3*": "Si to 1 Rh and 1 Si; H to 1 Si"}, "along_the_path": {"before": {"eV_against_the_top_on_the_structures_mesh": -1.31, "parting_Si1–Cl5_Å": 2.08, "bonded": "it lies clear of the slab"}, "top": {"eV_against_the_top_on_the_structures_mesh": 0.0, "parting_Si1–Cl5_Å": 2.46, "bonded": "Si to 1 Si; Cl to 1 Rh"}, "after": {"eV_against_the_top_on_the_structures_mesh": -0.72, "parting_Si1–Cl5_Å": 3.6, "bonded": "Si to 1 Si; Cl to 2 Rh"}}, "at_the_top": {"bonds_to_the_slab_Å": {"Si1–Si(s)": [2.68], "Cl5–Rh(s)": [2.46]}, "own_bonds_Å": {"Si1–H2": 1.49, "Si1–H3": 1.48, "Si1–H4": 1.5, "Si1–Cl5": 2.46}, "bader_charge_e": -0.17, "bader_charges_e": {"Si1": 2.22, "H2": -0.61, "H3": -0.61, "H4": -0.63, "Cl5": -0.53}, "work_function_eV": {"the_layer_alone": 5.37, "with_it": 5.43}, "wavenumbers_cm-1": "168i 106 125 150 185 221 294 481 589 853 903 1016 2095 2168 2243", "to_the_nearest_spectators_Å": ["H3–F(l) 2.36", "Si1–F(l) 2.90", "Si1–F(l) 3.23"], "structure_Å": "Si1 0.00 0.00 3.02; H2 -1.23 -0.77 3.36; H3 -0.10 1.44 3.37; H4 0.97 -0.60 4.00; Cl5 2.04 -0.27 1.67; Si(s) -0.75 0.23 0.46; Rh(s) 1.42 0.45 -0.60; F(l) 0.79 3.51 2.67; F(l) 0.08 -2.85 2.50; F(l) -3.20 0.32 2.75"}}, "notes": ["SiH3Cl* is bound differently on the clean face (Si to 1 Rh; H to 1 Rh), so the two faces' values are of unlike states.", "On the clean face, the saddle's mode hardly changes the reacting Si–Cl distance, so it's mainly another motion, such as a turn, a slide or an approach to the slab.", "In RPBE the reactant lies above the free molecule at this structure, so barriers and rates from that state mean little there."], "doubts": ["Some of these results are doubtful; see the notes after them."], "notes_on_the_results": {"doubts": ["In rev-vdW-DF2 1 of 6 starts of SiH3Cl* didn't stay as they were. The lowest of those became SiH2Cl* + H*, 0.47 eV above the given state, which may be short-lived.", "In rev-vdW-DF2 3 of 5 starts of SiH3Cl* on the clean face didn't stay as they were. The lowest of those became SiH2* + Cl* + H*, 1.19 eV below the given state, which may be short-lived.", "In rev-vdW-DF2 1 of 5 starts of SiH3* on the clean face didn't stay as they were. The lowest of those became SiH2* + H*, 0.12 eV below the given state, which may be short-lived."]}, "run_times": ["a search for a fragment's layers with the learned potential PET-MAD (144 atoms): 4,945 s on 16 vCPUs (AMD EPYC).", "anneals by molecular dynamics, and relaxations with a learned potential, and not DFT (124 atoms): 67 s on one shared H100.", "relaxations with a learned potential, and not DFT (124 atoms): 1 s on one shared H100.", "rev-vdW-DF2 relaxation of a slab in our DFT code, 5 runs (124 atoms): 134 to 361 s each on 16 vCPUs (AMD EPYC, Intel Xeon).", "rev-vdW-DF2 single point on a slab in our DFT code, with a search for lower electronic states, 3 runs (124 to 129 atoms): 97 to 462 s each on 16 vCPUs (AMD EPYC, Intel Xeon).", "a search for a fragment's poses with the learned potential PET-MAD (101 atoms): 338 s on 16 vCPUs (AMD EPYC).", "a search for a step's saddles with the learned potential PET-MAD, 2 runs (101 to 129 atoms): 3,584 to 4,334 s each on 16 vCPUs (AMD EPYC, Intel Xeon).", "a search for a fragment's poses among spectators with the learned potential PET-MAD (129 atoms): 626 s on 16 vCPUs (Intel Xeon).", "rev-vdW-DF2 search for a saddle and its ends in our DFT code, with the learned potential PET-MAD choosing the steps (129 atoms): 2,273 s on 16 vCPUs (Intel Xeon).", "r²SCAN+rVV10 single point on a slab in our DFT code, with a search for lower electronic states, 2 runs (124 to 129 atoms): 177 to 180 s each on 16 vCPUs (AMD EPYC).", "optB88-vdW single point on a slab in our DFT code, with a search for lower electronic states, 2 runs (124 to 129 atoms): 60 to 115 s each on 16 vCPUs (AMD EPYC, Intel Xeon).", "RPBE single point on a slab in our DFT code, with a search for lower electronic states, 2 runs (124 to 129 atoms): 39 to 60 s each on 16 vCPUs (AMD EPYC, Intel Xeon).", "rev-vdW-DF2 force constants of an adsorbate by finite differences in our DFT code (129 atoms): 613 s on 16 vCPUs (AMD EPYC)."]}